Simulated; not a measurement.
{"formula": "Ni3Sn2", "space_group": "R-3m", "property": "Mössbauer parameters", "of": {"nucleus": "119Sn"}, "method": {"name": "r²SCAN", "program": "dft", "known_error": "In our tests its isomer shifts missed 27 measured ones by 0.12 mm/s on average, and its splittings were typically a quarter off, and too large for tin(II)."}, "notes": ["The parameters are for atoms at rest. Velocities are for the γ ray of 23.87 keV. The splitting has the sign of eQVzz, for the excited level's tabulated quadrupole moment Q of −132 mb (Stone, IAEA, INDC(NDS)-0833, 2021). A site's number counts its element's sites in the structure's order.", "The isomer shift is against CaSnO₃ or SnO₂, from the density at the nucleus by a straight line that is fitted to the measured shifts of 27 sites. How well it ranks similar crystals hasn't been tested.", "Spin–orbit coupling is left out, which can move the gradients at and beside Sn. In our tests it moved some heavy elements' by next to nothing, and Bi's in Bi₂Se₃ by over half."], "caution": "The crystal's structure or ground state is in some doubt; see the notes after the results.", "structure": {"cell": {"a": 5.219, "c": 19.551}, "sites": [["Ni", "18h", 0.1608, 0.8392, 0.4415], ["Sn", "6c", 0, 0, 0.117], ["Sn", "6c", 0, 0, 0.33]], "relaxed_in": "r²SCAN", "starting_structure": "a guess, made by putting other elements into another crystal's structure, and relaxing or resizing it with learned potentials"}, "values": {"sites": {"Sn1": {"isomer_shift_mm_per_s": 1.65, "quadrupole_splitting_mm_per_s": -1.05, "Vzz_1e21_V_per_m2": 12.7, "asymmetry": 0, "Vzz_axis": "along c"}, "Sn2": {"isomer_shift_mm_per_s": 1.69, "quadrupole_splitting_mm_per_s": 1.92, "Vzz_1e21_V_per_m2": -23.2, "asymmetry": 0, "Vzz_axis": "along c"}}, "mean_isomer_shift_mm_per_s": 1.67}, "ground_state": {"method": "r²SCAN", "program": "dft", "energy_above_hull_meV_per_atom": 30, "magnetic_order": "none"}, "notes_on_the_results": {"notes": ["By Löwdin's projections, Sn1's valence shell holds 1.52 s and 2.90 p electrons, of which the p orbital along the axis of Vzz holds 0.87 electrons, and the two across it 1.02 each on average; Sn2's valence shell holds 1.45 s and 2.89 p electrons, of which the p orbital along the axis of Vzz holds 1.17 electrons, and the two across it 0.86 each on average. These counts move charge from anions to cations, so they compare only between sites with like neighbours, and to about 0.03 electron. In our tests such counts followed large changes of a gradient, but not always those of about 10%. In a few test crystals an s electron was worth about +3.6 mm/s of shift, and a p electron −0.4.", "The remaining notes are on the crystal's structure and ground state.", "The crystal lies 30 meV per atom above another structure of this formula, one from the Materials Project in space group Pnma."]}, "run_times": {"this_property": ["r²SCAN single point with electric field gradients, 2 runs (10 atoms): 10 s (1,372 k-points) and 14 s (2,560 k-points) on 16 vCPUs (Intel Xeon).", "r²SCAN single point (10 atoms, 675 k-points): 38 s on 4 vCPUs (Intel Xeon).", "Together these used 8.9 vCPU-minutes."]}}